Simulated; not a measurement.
{"fragment": "Cu(CH3N(CH3)CH2CH(CH2)O)", "formula": "CuC5H11NO", "face": "θ-CuAl₂(001)", "about": "Part of a network of reactions for the thermal atomic layer deposition of CuAl2 on itself. The slab was cut from the crystal at rev-vdW-DF2's lattice (a = 6.044, c = 4.870 Å), and is 7.1 Å thick, with its lowest 55% of atoms held and Al outermost. In rev-vdW-DF2 it had the lowest surface energy of 29 endings of 9 low-index faces that aren't polar, each in its smallest cell, at chemical potentials midway between those of the film's equilibria with its two neighbouring solids. In rev-vdW-DF2's tests of this slab with Cl, CO and an adatom, a finer k-mesh than the energies' moved an energy of adsorption by up to 0.07 eV (5.8%), a wider cell (where the site was the same) by 0.02 eV (1.8%), and more held layers by 0.10 eV (8.0%), where the percentages are of those energies' mean size. The film is taken to be this form of the crystal, though it may grow in another, or be amorphous.", "method": "Plane-wave PAW DFT. rev-vdW-DF2 made the structures and vibrations, from starts that learned potentials proposed, and r²SCAN+rVV10, optB88-vdW and RPBE are single points on those structures. optB88-vdW is close kin to rev-vdW-DF2, so their agreement shows little, and RPBE has no dispersion, so it binds large fragments too weakly. A star marks what is adsorbed. Each fragment is alone in its cell on a clean face, where a film that grows is crowded and rough. Energies are electronic, with no zero-point energy unless they say so. The slab is Al64Cu24, with its lowest 48 atoms held, in a cell of 1.46 nm² by 25 Å, with a dipole correction. Its k-mesh is 3×3 for structures and 3×3 for energies, which are extrapolated from a Gaussian smearing of 0.2 eV. Each energy had a search for lower electronic states. rev-vdW-DF2's also tested for a magnet, and the other methods have spin only where it found one. Free molecules and solids were relaxed in rev-vdW-DF2 too, in cells and meshes of their own, and each method has one cutoff for them and the slab. Atoms count as bonded within 1.22 times the sum of their covalent radii plus 0.1 Å, and hollows of different stacking aren't told apart. Wavenumbers are with the slab held still, so by the reduced mass the stretch of a bond to one of its atoms is too low, by up to about half where that atom is much the lighter.", "search": "The learned potential PET-MAD relaxed 112 starts, which were made by docking it at random sites. It then tried 96 changes to the lowest. Another learned potential relaxed 144 more starts. DFT relaxed 5 of the proposed structures.", "known_errors": ["Against 9 binding energies of H, O and small molecules on Ru, Rh and Ir, derived from measurements, the mean absolute error was 0.33 eV (29% of the mean size) in rev-vdW-DF2, 0.49 (43%) in r²SCAN+rVV10, 0.33 (29%) in optB88-vdW and 0.29 (25%) in RPBE. In rev-vdW-DF2, all of them were too strong. RPBE's error is mostly that of NH₃ and two alkanes, which it binds too weakly or not at all. In rev-vdW-DF2, 7 differences between them of over 0.2 eV (0.61 on average) were 25% off, and 100% had the right sign. So rev-vdW-DF2 missed our pass mark (0.2 eV and 25%, with differences under 50% off and 85% right in sign). Trends between faces are barely tested. No measured case had a halogen, a precursor or a large ligand, or was on Mo or a compound.", "In all 26 whole reactions that were checked against tabulated enthalpies (of metal halides, carbonyls and RuO₄), all four methods put the way from the gaseous precursor to the film too far uphill, by a mean 1.6 to 1.9 eV a molecule (47% to 57% of the mean size). Their spread doesn't show this error, and how it's shared among the steps is unknown.", "A random 75 early fragments were searched again, about three times as hard and from another seed. In rev-vdW-DF2 that found a state over 0.1 eV lower (3% of a mean formation energy) in 6 of them, by at most 0.8 eV. The larger ones among them had had about 50 to 65 starts on PET-MAD, where later ones have 112."], "first_starts_that_became_something_else_on_PET-MAD": {"CuO(CH3N(CH3)CH2CHCH2)*": 2, "Cu(CH3N(CH3)CH2C(CH2)O)* + H*": 1}, "formation_energy_eV": {"reaction": "Cu(solid) + 5 CH4(g) + H2O(g) + NH3(g) → Cu(CH3N(CH3)CH2CH(CH2)O)* + 7 H2(g)", "rev-vdW-DF2": 2.91, "r²SCAN+rVV10": 3.32, "optB88-vdW": 2.69, "RPBE": 5.18, "range": "2.49 eV, 71% of their mean size (0.63 eV without RPBE)", "signs": "agree"}, "in_rev-vdW-DF2": {"bonded": "Cu to 4 Al and 1 Cu; C to 1 Al; O to 2 Al", "bonds_to_the_slab_Å": {"Cu1–Cu(s)": [2.35], "Cu1–Al(s)": [2.54, 2.59, 2.61, 2.62], "C2–Al(s)": [2.05], "O7–Al(s)": [1.87, 1.91]}, "own_bonds_Å": {"C2–C5": 1.52, "C5–O7": 1.48, "C5–C8": 1.53, "Cu1–N11": 2.07, "C8–N11": 1.5, "N11–C12": 1.48, "N11–C16": 1.48}, "bader_charge_e": -2.09, "bader_charges_e": {"Cu1": -0.48, "C2": -0.6, "C5": 0.42, "O7": -1.47, "C8": 0.28, "N11": -0.93, "C12": 0.3, "C16": 0.29}, "work_function_eV": {"clean": 4.06, "with_it": 3.19}, "d_band_centre_of_the_bonded_atoms_when_clean_eV": -3.8, "largest_move_of_a_slab_atom_Å": 0.42, "poses_and_their_eV_above_it_on_the_structures_mesh": [["Cu to 4 Al and 1 Cu; C to 1 Al; O to 2 Al", 0.0], ["Cu to 4 Al and 1 Cu; C to 1 Al (×2); O to 2 Al", 0.12], ["Cu to 4 Al and 1 Cu; C to 1 Al; O to 2 Al", 0.3], ["Cu to 4 Al and 1 Cu; C to 1 Al; O to 1 Al", 0.36], ["Cu to 3 Al and 1 Cu; C to 1 Al; O to 2 Al", 0.39]], "structure_Å": "Cu1 0.00 0.00 1.26; C2 -1.54 4.46 2.31; H3 -2.48 4.17 2.81; H4 -1.20 5.40 2.79; C5 -0.48 3.37 2.45; H6 0.39 3.73 3.02; O7 0.09 2.99 1.14; C8 -1.07 2.12 3.11; H9 -1.31 2.40 4.15; H10 -2.02 1.85 2.61; N11 -0.22 0.89 3.12; C12 1.11 1.17 3.71; H13 1.67 1.86 3.07; H14 1.67 0.23 3.78; H15 1.00 1.60 4.73; C16 -0.92 -0.13 3.95; H17 -0.34 -1.06 3.94; H18 -1.91 -0.32 3.52; H19 -1.03 0.23 4.99; Cu(s) -0.03 -0.04 -1.08; Al(s) -2.08 -1.05 0.13; Al(s) -0.96 2.01 -0.12; Al(s) 0.96 -2.09 0.19; Al(s) 2.15 0.77 -0.01; Al(s) -2.05 4.95 0.39; Al(s) 1.09 4.08 0.00"}, "run_times": ["a search for a fragment's poses with the learned potential PET-MAD (107 atoms): 683 s on 16 vCPUs (AMD EPYC).", "relaxations with a learned potential, and not DFT (107 atoms): 23 s on one shared H100.", "rev-vdW-DF2 relaxation of a slab, 5 runs (107 atoms): 144 to 327 s each on 32 vCPUs (AMD EPYC).", "rev-vdW-DF2 relaxation of a slab (88 atoms): 45 s on 16 vCPUs (AMD EPYC).", "rev-vdW-DF2 single point on a slab, with a search for lower electronic states, 3 runs (88 to 107 atoms): 29 to 329 s each on 16 vCPUs (AMD EPYC).", "r²SCAN+rVV10 single point on a slab, with a search for lower electronic states, 2 runs (88 to 107 atoms): 112 to 268 s each on 16 vCPUs (AMD EPYC, Intel Xeon).", "optB88-vdW single point on a slab, with a search for lower electronic states, 2 runs (88 to 107 atoms): 32 to 48 s each on 16 vCPUs (AMD EPYC).", "RPBE single point on a slab, with a search for lower electronic states, 2 runs (88 to 107 atoms): 34 to 46 s each on 16 vCPUs (AMD EPYC).", "rev-vdW-DF2 force constants of an adsorbate by finite differences in the DFT code, 4 runs (107 atoms): 782 to 1,021 s each on 16 vCPUs (AMD EPYC)."]}